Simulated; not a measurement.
{"formula": "NaTl3Np2S6", "space_group": "C2/m", "property": "band gap", "method": {"name": "HSE06, without phonons or spin–orbit coupling", "program": "dft", "known_error": "We have no test on such magnets, and in our tests on four magnetic dioxides of actinides HSE06 missed the measured gap by 0.3 eV on average."}, "notes": ["Whether the gap is direct is judged in the zone of the magnetic cell, which is twice as large as the crystal's primitive cell and folds its bands.", "Spin–orbit coupling, which is left out, splits a partly filled f shell, and may change this gap markedly.", "The remaining notes are on the crystal's structure and ground state.", "A partly filled 5f shell has several states in r²SCAN, and a calculation can end in one that is up to 0.1 eV per atom above the lowest, with another gap and another ranking of the magnetic orders.", "The ground state's moments on neptunium are the spins alone, without the orbital moments that spin–orbit coupling brings. The real moments on neptunium, and their order, may be quite different, or they may vanish.", "r²SCAN puts the filled 5f levels of neptunium too high and the empty ones too low, so the real gap may be much wider than r²SCAN's.", "r²SCAN+rVV10 can choose the wrong magnetic order, or give one to a crystal that really has none."], "values": {"band_gap_eV": 1.5, "gap_type": "indirect", "least_direct_gap_eV": 1.55, "band_gap_with_spin_orbit_eV": null}, "structure": {"cell": {"a": 18.795, "b": 4.055, "c": 8.713, "beta": 109.53}, "sites": [["Na", "2a", 0, 0, 0], ["Tl", "2c", 0, 0, 0.5], ["Tl", "4i", 0.3466, 0, 0.1727], ["Np", "4i", 0.3344, 0, 0.6798], ["S", "4i", 0.169, 0, 0.1145], ["S", "4i", 0.179, 0, 0.5454], ["S", "4i", 0.4772, 0, 0.7569]], "relaxed_in": "r²SCAN+rVV10", "starting_structure": "a calculated one from the Alexandria database"}, "ground_state": {"method": "r²SCAN+rVV10", "program": "dft", "energy_above_hull_meV_per_atom": 41, "band_gap_eV": 0.68, "band_gap_with_spin_orbit_eV": 0.58, "magnetic_order": "antiferromagnetic"}, "notes_on_the_results": {"notes": ["HSE06 with spin–orbit coupling isn't set up here for magnets. The change that the coupling makes in r²SCAN+rVV10 would leave a gap of 1.40 eV, but what it does to this partly filled shell there needn't hold in HSE06."]}, "run_times": {"this_property": ["HSE06 single point with band energies, 2 runs (24 atoms, 18 k-points, bands at 6 k-points, spin-polarised): 16 to 23 min each on 32 vCPUs (Intel Xeon).", "PBEsol+U single point, 2 runs (24 atoms, 6 k-points, spin-polarised): 24 s to 4.5 min each on 4 vCPUs (Intel Xeon).", "PBEsol+U search for the lowest filling of the orbitals (24 atoms, 6 k-points, spin-polarised, light settings): 7.1 min on 4 vCPUs (Intel Xeon).", "Together these used 21 vCPU-hours."]}}